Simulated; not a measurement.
{"kind": "a ferroelectric domain wall's energy and its barrier to moving", "material": "Zr₀.₇₅Hf₀.₂₅O₂ (ordered, with one Hf in each 12-atom cell)", "phase": "the polar orthorhombic phase (Pca2₁), with its long axis a, its polar and spacer layers of oxygen stacked along b, and its polar axis c. Its non-polar parent is taken as the cubic fluorite", "condition": "on its own relaxed lattice", "wall": "180° wall on (110), with the tetragonal pattern reversed and the polar layers in register", "domains": "B is A under the operation (a,b,−c) about a cation's site of the cubic fluorite. The tetragonal pattern is the oxygen columns' alternating shift along a.", "route": "As the wall moves, the threefold oxygens pass through the cations' plane, into the next tetrahedron along c.", "method": "Plane-wave PAW DFT at 0 K, with no applied field and no zero-point energy, in our DFT code, whose builds are named with the runs below. The main method is r²SCAN+rVV10, on whose forces the structures were relaxed. The periodic cell has 180 sites and two walls, and is 55 Å long. Its first two vectors are the single domain's, and its third was free. The two domains were joined at a plane and relaxed, from 1 start. The learned potential PET-MAD then relaxed 15 shaken or shifted copies of one wall, and DFT tried 3 of the other forms that it found. The step is a climbing elastic band of 7 images, on which one wall moves by 3.64 Å to its next like place, everywhere at once. PET-MAD relaxed 4 starting paths, and DFT 1 of them, with steps that the potential proposed. For those starts and steps, a rough term for long-range electric fields was added to the potential. All that was done again in r²SCAN and PBEsol, each from its own relaxed crystal. The values in LDA and HSE06 are single points on the main method's structures, stretched to each one's own lattice, which tend to agree better than separate relaxations would. Our DFT code's energies are on a 4×3×1 k-mesh through Γ, where the relaxations had it shifted, at a cutoff of 540 eV (510 in HSE06). Its search for lower electronic states was on for each of those points, which were closed shells, without spin. A real wall moves far more easily, by small nuclei and with the help of heat.", "numerical_checks": "In a few early wurtzites and PbTiO₃, VASP's wall energies and barriers on the same structures lay within 3% of these. In 19 walls a search three times as wide changed no energy by over 0.1%, and lowered no barrier by over 3.4 mJ/m² (7%). In short cells of 17 wurtzites and PbTiO₃ the RPA's wall energies lay 3 to 14% over r²SCAN's, and its barriers within 9%. In AgI, CuI and CuBr its energies were 25 to 290% higher, and its barriers up to 41%. In nine fluorites its energies lay within 3%, but for the Pbca wall's, which were about 10 mJ/m² (35 to 71%) lower, and its barriers were up to 54% higher. In longer cells GaN's values moved by under 1%, and the energy and barrier of PbTiO₃'s 90° wall by 1.5 and 11%.", "series": ["Domain walls in Zr₀.₇₅Hf₀.₂₅O₂ (ordered, with one Hf in each 12-atom cell), on its own relaxed lattice, changing the wall", "The 180° wall on (110), with the tetragonal pattern reversed and the polar layers in register, moving so that the threefold oxygens pass through the cations' plane, into the next tetrahedron along c, in crystals of the fluorite family on their own lattices, changing the crystal"], "lab_check": "No measured wall energy, barrier or binding energy was found for HfO₂ or ZrO₂, so these values are unchecked. Of the first twelve 180° walls calculated in Hf₀.₅Zr₀.₅O₂, the main method's lowest is the one that is locally Pbca, which is the one that has been imaged (PMC8814215). That is a weak test, since earlier calculations agree. A preprint's line scans find more La at two of HfO₂'s walls than in the domains (arXiv:2603.15041), and our mark, set beforehand, was that La paired with a vacancy binds by over 0.05 eV at more than half of the walls. It does so at four of the six that were calculated, one of them by only 0.07 eV, and the other two give no binding, since the vacancy hops. That too is weak, as it tests only a sign, and our rule for telling a hop was settled after those runs.", "wall_energy_mJ_per_m2": {"r²SCAN+rVV10": 151.6, "r²SCAN": 167.0, "PBEsol": 150.0, "LDA": 149.8, "HSE06": 189.1}, "barrier_to_one_step_mJ_per_m2": {"r²SCAN+rVV10": 57.1, "r²SCAN": 58.1, "PBEsol": 56.9, "LDA": 61.2, "HSE06": 58.1}, "agreement": "The methods agree on the sign of the wall's energy, and span 21% of the largest value. The methods agree on the sign of the barrier, and span 7% of the largest value.", "frame": "The wall lies in the xy plane, with the domain A above it and B below, and a step moves it upwards, so that B grows. From the non-polar parent, A's cations are shifted against its anions towards +x, and B's towards −x, and at a 90° wall both towards +z as well. A row is a line of atoms along x.", "in_r²SCAN+rVV10": {"single_domain": {"lattice_Å": {"a": 5.261, "b": 5.05, "c": 5.073}, "change_of_polarisation_as_the_wall_passes_by_Berry_phases_µC_per_cm2": 133.5}, "expansion_across_the_wall_pm": -7, "offset_of_A's_cation_lattice_from_B's_along_x_and_y_pm": [5, 3], "rows_across_the_wall": {"columns": "element, height above the wall (Å), shift along x (Å) from the middle of its four cations in the cubic parent", "rows": ["O -8.2 0.567", "O -8.2 0.007", "O -6.4 0.001", "O -6.4 0.592", "O -4.6 0.589", "O -4.6 0.005", "O -2.7 -0.013", "O -2.7 0.655", "O -0.9 0.835", "O -0.9 0.013", "O 0.9 -0.017", "O 0.9 -0.859", "O 2.7 -0.633", "O 2.7 0.007", "O 4.6 -0.001", "O 4.6 -0.605", "O 6.4 -0.572", "O 6.4 -0.007", "O 8.2 -0.001", "O 8.2 -0.585"]}, "bonds_and_charges": {"about": "An ion's neighbours are the counter-ions within 1.27 times the mean of its three shortest bonds.", "in_a_domain": {"Hf": {"ions_by_number_of_neighbours": {"7": 1}, "shortest_mean_longest_bond_Å": [2.031, 2.144, 2.231], "least_and_most_Bader_charge": [2.73, 2.73]}, "Zr": {"ions_by_number_of_neighbours": {"7": 3}, "shortest_mean_longest_bond_Å": [2.034, 2.16, 2.258], "least_and_most_Bader_charge": [2.69, 2.69]}, "O": {"least_and_most_Bader_charge": [-1.36, -1.34]}}, "within_2.9_Å_of_the_wall": {"Zr": {"ions_by_number_of_neighbours": {"7": 6}, "shortest_mean_longest_bond_Å": [2.024, 2.162, 2.299], "least_and_most_Bader_charge": [2.68, 2.69]}, "O": {"least_and_most_Bader_charge": [-1.36, -1.33]}, "Hf": {"ions_by_number_of_neighbours": {"7": 2}, "shortest_mean_longest_bond_Å": [2.021, 2.142, 2.23], "least_and_most_Bader_charge": [2.72, 2.73]}}, "the_same_at_the_top_of_the_step": {"Zr": {"ions_by_number_of_neighbours": {"7": 5}, "shortest_mean_longest_bond_Å": [1.993, 2.165, 2.322], "least_and_most_Bader_charge": [2.68, 2.69]}, "O": {"least_and_most_Bader_charge": [-1.36, -1.32]}, "Hf": {"ions_by_number_of_neighbours": {"6": 1}, "shortest_mean_longest_bond_Å": [2.012, 2.116, 2.185], "least_and_most_Bader_charge": [2.72, 2.72]}}}, "step": {"wall's_area_in_the_cell_Å2": 37.0, "images'_energies_meV": [0, 32, 82, 99, 89, 132, 97, 34, 0], "share_of_the_step's_dipole_by_formal_charges": [0.0, 0.07, 0.19, 0.36, 0.51, 0.63, 0.81, 0.94, 1.0], "furthest_move": "O, by 1.12 Å", "order": "The cell's 2 moving rows go partly out of step.", "field_that_would_tilt_every_image_below_the_start_to_first_order_MV_per_cm": 4.3}}, "in_r²SCAN": {"lattice_Å": {"a": 5.276, "b": 5.061, "c": 5.087}, "change_of_polarisation_as_the_wall_passes_by_Berry_phases_µC_per_cm2": 136.4}, "in_PBEsol": {"lattice_Å": {"a": 5.249, "b": 5.042, "c": 5.063}, "change_of_polarisation_as_the_wall_passes_by_Berry_phases_µC_per_cm2": 133.2}, "band_edges": {"about": "On the k-mesh, with the potentials lined up in the middles of the domains.", "r²SCAN+rVV10": {"gap_of_a_single_domain_eV": 4.48, "gap_of_the_cell_with_walls_eV": 4.486, "shifts_of_its_valence_and_conduction_edges_eV": [-0.02, -0.02]}, "HSE06": {"gap_of_a_single_domain_eV": 5.599, "gap_of_the_cell_with_walls_eV": 5.61, "shifts_of_its_valence_and_conduction_edges_eV": [-0.02, -0.01]}}, "structure_in_r²SCAN+rVV10": {"about": "The atoms within 5.5 Å of the plane where the domains were joined, in Å.", "cell": [[5.073, 0.0, 0.0], [0.0, 7.292, 0.0], [0.009, -1.345, 54.506]], "atoms": ["Hf -0.049 3.557 -4.338", "Zr -0.037 7.330 -4.469", "O -0.706 5.529 -3.810", "O 1.783 4.614 -4.686", "O 1.224 1.903 -4.647", "O 3.771 1.766 -4.734", "Zr 2.463 5.208 -2.761", "Zr 2.491 1.699 -2.911", "O 1.169 3.441 -2.473", "O 3.717 3.409 -2.664", "O -0.626 7.996 -2.535", "O 1.874 7.041 -3.462", "Hf 0.030 0.067 -0.720", "Zr -0.156 3.869 -0.846", "O -0.356 1.996 -0.082", "O 1.990 1.079 -1.051", "O 1.204 5.650 -1.127", "O 3.754 5.681 -1.025", "Zr 2.636 1.730 0.834", "Zr 2.454 5.525 0.722", "O 1.269 -0.038 1.103", "O 3.806 -0.075 1.004", "O 0.466 4.500 1.038", "O 2.814 3.596 0.042", "Hf -0.013 3.895 2.906", "Zr 0.022 0.387 2.753", "O 0.628 5.836 3.417", "O 3.137 4.873 2.525", "O 1.301 2.168 2.453", "O 3.842 2.195 2.641", "Zr 2.524 5.557 4.461", "Zr 2.539 2.037 4.338", "O 1.261 3.704 4.622", "O 3.804 3.841 4.716", "O 0.687 0.960 4.675", "O 3.184 0.054 3.769"]}, "run_times": ["r²SCAN+rVV10 relaxation of the unit cell in our DFT code, with starts or steps proposed by the learned potential PET-MAD, and its Berry phases (12 atoms): 59 s on 8 vCPUs (AMD EPYC).", "r²SCAN+rVV10 relaxations and elastic bands of a clean wall in our DFT code, with starts or steps proposed by the learned potential PET-MAD and a rough term for long-range fields (180 atoms): 7,204 s on 16 vCPUs (Intel Xeon).", "r²SCAN+rVV10 single points in our DFT code, with a search for lower electronic states (180 atoms): 2,083 s on 16 vCPUs (AMD EPYC).", "LDA relaxation of the unit cell in our DFT code, with starts or steps proposed by the learned potential PET-MAD, and its Berry phases (12 atoms): 176 s on 8 vCPUs (Intel Xeon).", "LDA single points in our DFT code, with a search for lower electronic states (180 atoms): 246 s on 16 vCPUs (AMD EPYC).", "HSE06 relaxation of the unit cell in our DFT code, with starts or steps proposed by the learned potential PET-MAD (12 atoms): 83 s on 8 vCPUs (Intel Xeon).", "HSE06 single points in our DFT code, with a search for lower electronic states (180 atoms): 7,800 s on 60 vCPUs (Intel Xeon).", "r²SCAN relaxation of the unit cell in our DFT code, with starts or steps proposed by the learned potential PET-MAD, and its Berry phases (12 atoms): 52 s on 8 vCPUs (AMD EPYC).", "r²SCAN relaxations and elastic bands of a clean wall in our DFT code, with starts or steps proposed by the learned potential PET-MAD and a rough term for long-range fields (180 atoms): 4,235 s on 16 vCPUs (AMD EPYC).", "r²SCAN single points in our DFT code, with a search for lower electronic states (180 atoms): 968 s on 16 vCPUs (AMD EPYC).", "PBEsol relaxation of the unit cell in our DFT code, with starts or steps proposed by the learned potential PET-MAD, and its Berry phases (12 atoms): 159 s on 8 vCPUs (Intel Xeon).", "PBEsol relaxations and elastic bands of a clean wall in our DFT code, with starts or steps proposed by the learned potential PET-MAD and a rough term for long-range fields (180 atoms): 10,480 s on 16 vCPUs (Intel Xeon).", "PBEsol single points in our DFT code, with a search for lower electronic states (180 atoms): 287 s on 16 vCPUs (AMD EPYC)."]}